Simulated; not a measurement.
{"formula": "FeNi2InN", "space_group": "P4/mmm", "property": "plasma frequency and Fermi velocity", "method": {"name": "r²SCAN", "program": "The DFT code and BoltzTraP2 26.3.1", "known_error": "In our tests on 28 metals, its plasma frequencies missed the measured ones by 13% in the median and were mostly too high, most of all in the magnets Fe and FeSn, at 1.7 and 2.6 times the measured."}, "notes": ["BoltzTraP2 interpolated the bands from 320 irreducible k-points. The sums over the Fermi surface are at 300 K, without spin–orbit coupling. The plasma frequency is Drude's, unscreened. All electrons are taken to have one mean free path λ, which isn't calculated. Correlations that make electrons heavier are left out.", "These are the figures of the magnetic order that is given, and can change much with that order.", "The remaining notes are on the crystal's structure and ground state.", "r²SCAN can give a metal moments that are too large, or that the real one lacks, and can choose the wrong order."], "values": {"plasma_frequency_eV": 2.73, "rms_fermi_velocity_1e5_m_per_s": 4.0, "resistivity_times_mean_free_path_1e-16_ohm_m2": 27.5, "lowest_plasma_frequency_eV": 2.67, "highest_plasma_frequency_eV": 2.85, "resistivity_times_mean_free_path_along_best_axis_1e-16_ohm_m2": 23.7, "resistivity_times_mean_free_path_along_worst_axis_1e-16_ohm_m2": 29.8, "spin_polarisation_of_current_percent": 14}, "structure": {"cell": {"a": 3.877, "c": 3.838}, "sites": [["Fe", "1a", 0, 0, 0], ["Ni", "2e", 0, 0.5, 0.5], ["In", "1c", 0.5, 0.5, 0], ["N", "1b", 0, 0, 0.5]], "relaxed_in": "r²SCAN", "starting_structure": "a calculated one from the Alexandria database"}, "ground_state": {"method": "r²SCAN", "program": "dft", "energy_above_hull_meV_per_atom": 49, "magnetic_order": "ferromagnetic"}, "notes_on_the_results": {"notes": ["The plasma frequency is 2.67 eV in the ab plane and 2.85 along c, with a root mean square of 2.73.", "The resistivity times λ is 29.8 × 10⁻¹⁶ Ω m² in the ab plane and 23.7 along c, with a harmonic mean of 27.5.", "The mean plasma frequency is 2.06 eV for the majority spin and 1.78 eV for the minority spin, which add in squares. In these sums the two spins have 0.10 and 0.11 states per eV and atom, with root-mean-square velocities of 4.43 and 3.59 × 10⁵ m/s. With one relaxation time, the current's spin polarisation is 14%, in favour of the majority spin."]}, "run_times": {"this_property": ["r²SCAN single point with band energies (5 atoms, 1,568 k-points, bands at 129 k-points, spin-polarised): 19 s on 4 vCPUs (AMD EPYC).", "r²SCAN single point with band energies, 2 runs (5 atoms, 1,568 k-points, bands at 320 k-points, spin-polarised): 8 to 15 s each on 16 vCPUs (AMD EPYC).", "BoltzTraP2, band interpolation and Boltzmann transport, 2 runs (5 atoms): 8 s (7 bands, 129 irreducible k-points) and 9 s (8 bands, 320 irreducible k-points) on 4 vCPUs (AMD EPYC).", "Together these used 8.5 vCPU-minutes."]}}